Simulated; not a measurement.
{"formula": "K4MnBr6", "space_group": "R-3c", "property": "magnetic ground state among collinear orders", "method": {"name": "r²SCAN+U+rVV10 (U = 1.7 eV on Mn)", "program": "dft", "known_error": "On oxides and halides with a U in our tests, it told rightly whether a magnet has a net moment or is an antiferromagnet in 158 of 184, missed measured ordered moments by 0.3 μB on average, and gave an order to 10 of 11 that really have none. Its competing phases and elements may have used one too. Put on one zero, their energies agreed within 0.13 meV per atom in nine of ten, but about one magnetic run in fifty ended in another state."}, "notes": ["The moments are spins alone, and a site's is that within a sphere whose radius is about 0.4 of its atom's shortest bond.", "In our tests on five chlorides and bromides, the gap in r²SCAN with a U was up to 1.5 eV too narrow."], "caution": "Some of these results are doubtful; see the notes after them.", "structure": {"cell": {"a": 12.509, "c": 15.452}, "sites": [["K", "6a", 0, 0, 0.25], ["K", "18e", 0.3793, 0, 0.25], ["Mn", "6b", 0, 0, 0], ["Br", "36f", 0.0327, 0.1916, 0.3985]], "relaxed_in": "r²SCAN+U+rVV10 (U = 1.7 eV on Mn)", "starting_structure": "a calculated one from the Materials Project"}, "values": {"magnetic_order": "antiferromagnetic", "kind_of_order_is_decided_in_this_method": false, "net_moment_μB_per_formula_unit": 0.0, "site_moments_μB": {"Mn": [4.58, -4.58]}, "list_of_orders": [{"order": "spins opposed in 2/3 of the Mn–Mn pairs at 7.67 Å", "energy_meV_per_magnetic_atom": -0.5}, {"order": "the ground state's order (spins opposed in all of the Mn–Mn pairs at 7.67 Å)", "energy_meV_per_magnetic_atom": -0.4}, {"order": "spins opposed in 1/3 of the Mn–Mn pairs at 7.67 Å", "energy_meV_per_magnetic_atom": -0.4}, {"order": "spins opposed in half of the Mn–Mn pairs at 7.67 Å", "energy_meV_per_magnetic_atom": -0.3}, {"order": "parallel spins", "energy_meV_per_magnetic_atom": 0}]}, "ground_state": {"method": "r²SCAN+U+rVV10", "program": "dft", "energy_above_hull_meV_per_atom": 0}, "notes_on_the_results": {"notes": ["By their coarse meshes of k-points, the list's energies can be several meV off.", "The magnetic order is undecided, since the lowest states are too close to rank with confidence. One of them has a net moment of 5.0 μB per formula unit, and the values are for another. Spins are opposed in all of the Mn–Mn pairs at 7.67 Å and in all at 7.73 Å. The spins form alternating (101) layers, 4.4 Å apart. With its spins parallel, the net moment is 5.00 μB per formula unit, which counts the spin outside the spheres too. The spins lie 7.7 Å or more apart and hardly couple, so they would be paramagnetic at all but the lowest temperatures.", "This is the lowest state found from five collinear starts. The list's distances and energies, per Mn, are from rougher runs with fewer k-points, on the structure relaxed from parallel spins. With the full k-points, and relaxed only where that promised a gain, this state lies 0.4 meV per Mn below parallel spins. Relaxing this order promised next to no gain, so its structure is the one to which the parallel start relaxed. The gap depends on the order: in r²SCAN+U+rVV10 and on the same k-points, another state, with a net moment of 5.0 μB per formula unit, has a gap that is 0.19 eV narrower."]}}